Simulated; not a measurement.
{"formula": "CsAgHgSe2", "space_group": "Cmme", "property": "spin–orbit splittings at the band edges", "method": {"name": "r²SCAN with spin–orbit coupling", "program": "dft", "known_error": "In our tests on 11 semiconductors with no atom heavier than tellurium, r²SCAN's split-off energies were typically 5% under the measured ones (in Carrier and Wei, arXiv:cond-mat/0403409), while its gaps are usually too narrow, and its spin splittings have had only one test against measurement (Sakano et al., arXiv:1205.3005)."}, "notes": ["The bands, and so the gap, were made self-consistent with spin–orbit coupling, with no atom moved.", "The crystal has an inversion, which with time reversal keeps every level twofold, so no band's spins are split.", "Coordinates of k are in the reciprocal axes of the conventional cell.", "The remaining notes are on the crystal's structure and ground state.", "r²SCAN+rVV10 puts Cu's and Ag's filled d levels too high, so such a compound's gap is typically 0.6 to 1.1 eV too narrow, and can close."], "structure": {"cell": {"a": 6.509, "b": 14.377, "c": 6.498}, "sites": [["Cs", "4g", 0, 0.25, 0.2388], ["Ag", "4c", 0, 0, 0], ["Hg", "4b", 0.25, 0, 0.5], ["Se", "8m", 0, 0.1159, 0.7194]], "relaxed_in": "r²SCAN+rVV10", "starting_structure": "a calculated one from the Alexandria database"}, "values": {"r²SCAN_gap_without_the_coupling_eV": 1.45, "r²SCAN_gap_with_the_coupling_eV": 1.43, "valence_top_at": "zone-boundary point k = (0, 0, 0.5)", "conduction_bottom_at": "Γ", "valence_spin_splitting_meV": 0, "valence_spin_splitting_coefficient_α_eV_Å": 0, "conduction_spin_splitting_meV": 0, "conduction_spin_splitting_coefficient_α_eV_Å": 0}, "ground_state": {"method": "r²SCAN+rVV10", "program": "dft", "energy_above_hull_meV_per_atom": 33, "magnetic_order": "none"}, "notes_on_the_results": {"notes": ["Without the coupling, neither edge is a threefold level that lies clear of the other bands, so no split-off energy is given."]}, "run_times": {"this_property": ["r²SCAN single point, 2 runs (10 atoms): 11 s (36 k-points) and 39 s (128 k-points) on 4 vCPUs (Intel Xeon).", "r²SCAN single point with band energies, 3 runs (10 atoms, 36 k-points): from 17 s (bands at 14 k-points) to 35 s (bands at 63 k-points) on 4 vCPUs (Intel Xeon), summing to 71 s.", "r²SCAN+SOC single point with band energies (10 atoms, 36 k-points, with a search for the band edges over many further k-points): 19 s on 16 vCPUs (Intel Xeon).", "Together these used 13 vCPU-minutes."]}}